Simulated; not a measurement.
{"material": "amorphous Mg₀.₇P₀.₃O₁.₄₅ on GaN", "family": "amorphous insulators on GaN and silicon carbide", "design": {"channel": "GaN", "host": "Mg", "guest": "P", "share": 0.3, "nitrogen": 0}, "what": "one cell of amorphous Mg₀.₇P₀.₃O₁.₄₅", "formula": "Mg33O68P14", "method": "Quenched from the melt with the learned potential PET-MAD, which also gave the vibrations, and relaxed with its cell in r²SCAN (our DFT code). The gap with vibrations is from one snapshot, so its difference from the gap at rest is noisy. A gap is at Γ. It passes over one filled level for every 20 anions, and up to as many empty ones that are spread over fewer than ten atoms. The optical permittivity is from r²SCAN in VASP.", "check_against_measurements": {"summary": "Barriers for holes were compared with 18 photoemission values from three groups, mostly of simple oxides on GaN. A change of insulator within one group's values was 0.63 eV off, against 1.03 eV for predicting no change, but among the metal oxides alone it was hardly better than predicting no change. Barriers for electrons failed the same check (1.6 eV off, no better than no change), and oxynitrides, the interface's own dipole and the other properties are unchecked.", "properties": {"barrier for holes": {"bar": "missed, with an error in a change of 0.63 eV, where 0.5 was allowed and predicting no change gives 1.03", "least_change_taken_as_resolved": "0.65 eV"}}, "failed": {"barrier for electrons": "an error in a change of 1.63 eV, against a bar of 0.50 and 1.60 for predicting no change"}}, "known_limit": "Against 12 measured cases on GaN and SiC, ten of this method's conduction edges were within about 0.8 eV, as often high as low. MgO's was about 3 eV too low, and that of an oxide of Al and Ti 1.5 eV too high. So a change in the barrier for electrons between insulators was no better than predicting none.", "caveats": ["By our own rule, a cell is partly crystallised if its cations' strongest Bragg peak is over half a perfect crystal's. Glassy ones have 0.15 to 0.4 of it, and some lie between.", "The hybrid's gaps of these glasses can miss those of real films by about 2 eV either way. Silica's is 9.9 eV against a measured 8.9 (Afanas'ev and Stesmans, 2000), and MgO's barriers on GaN are 2.3 eV for holes and 0.1 for electrons, against a measured 1.2 and 2.8 (Supardan and colleagues, 2019)."], "quench_ps": 14.7, "partly_crystallised": false, "density_g_cm3": 2.705, "optical_permittivity_zz": 2.446, "gap_ev": {"r2scan": 4.395, "hse06": 5.447, "dielectric_dependent_pbe0": 7.739, "dielectric_dependent_pbe0_with_vibrations": 7.559}, "cations": {"Mg": {"anions_around": 4.758, "median_bond_angstrom": 2.012}, "P": {"anions_around": 4.0, "median_bond_angstrom": 1.539}}, "largest_force_left_ev_angstrom": 0.038, "structure_from_learned_potential": {"lattice_angstrom": [[11.328, 0.0, 0.0], [0.0, 11.328, 0.0], [0.0, 0.0, 11.328]], "sites_fractional": [["O", 0.2099, 0.9113, 0.0091], ["Mg", 0.9948, 0.9119, 0.6546], ["O", 0.8058, 0.4168, 0.7769], ["O", 0.7421, 0.9537, 0.9581], ["Mg", 0.0233, 0.1214, 0.8377], ["O", 0.8555, 0.1633, 0.8583], ["P", 0.4205, 0.7274, 0.2322], ["P", 0.5987, 0.0992, 0.5955], ["Mg", 0.0479, 0.1324, 0.5487], ["O", 0.4127, 0.4115, 0.5773], ["O", 0.3529, 0.1872, 0.7543], ["Mg", 0.2972, 0.764, 0.0223], ["O", 0.3112, 0.3988, 0.7994], ["P", 0.7726, 0.6852, 0.1092], ["O", 0.0884, 0.0543, 0.6995], ["P", 0.0488, 0.3793, 0.5611], ["Mg", 0.3149, 0.7563, 0.509], ["Mg", 0.2332, 0.9798, 0.6573], ["O", 0.35, 0.0449, 0.3149], ["P", 0.4109, 0.8161, 0.7762], ["O", 0.718, 0.6956, 0.2319], ["O", 0.2432, 0.3872, 0.1268], ["O", 0.8039, 0.551, 0.0885], ["O", 0.4863, 0.6128, 0.254], ["O", 0.279, 0.4803, 0.3495], ["P", 0.1316, 0.9988, 0.0721], ["O", 0.6055, 0.4707, 0.0222], ["O", 0.5209, 0.5701, 0.8094], ["Mg", 0.1376, 0.3997, 0.7834], ["O", 0.2025, 0.1139, 0.1003], ["O", 0.7883, 0.6101, 0.4472], ["Mg", 0.5897, 0.9157, 0.0369], ["O", 0.0982, 0.5791, 0.2682], ["O", 0.6327, 0.403, 0.6214], ["O", 0.8054, 0.9703, 0.3268], ["O", 0.5947, 0.9897, 0.5125], ["O", 0.287, 0.7102, 0.2011], ["Mg", 0.8169, 0.7896, 0.3379], ["P", 0.3842, 0.2903, 0.8362], ["O", 0.467, 0.7887, 0.1162], ["O", 0.566, 0.4027, 0.4104], ["Mg", 0.8379, 0.8204, 0.8981], ["Mg", 0.0483, 0.7501, 0.187], ["O", 0.9366, 0.7015, 0.5914], ["Mg", 0.2279, 0.5539, 0.1338], ["Mg", 0.4212, 0.4042, 0.0611], ["P", 0.7181, 0.0495, 0.2539], ["O", 0.7314, 0.143, 0.5895], ["O", 0.2984, 0.074, 0.5321], ["O", 0.9442, 0.2939, 0.5445], ["O", 0.073, 0.4434, 0.4394], ["Mg", 0.3417, 0.5662, 0.8408], ["O", 0.9944, 0.4849, 0.9597], ["O", 0.5109, 0.1899, 0.5599], ["Mg", 0.5691, 0.6628, 0.6756], ["Mg", 0.3199, 0.3383, 0.2706], ["O", 0.1561, 0.5677, 0.8408], ["O", 0.7886, 0.1117, 0.1608], ["O", 0.6882, 0.4236, 0.2228], ["O", 0.2943, 0.2404, 0.4029], ["Mg", 0.4595, 0.0618, 0.8359], ["Mg", 0.8979, 0.3343, 0.9026], ["O", 0.5306, 0.8144, 0.8378], ["Mg", 0.5926, 0.2893, 0.2867], ["Mg", 0.8473, 0.077, 0.0099], ["O", 0.154, 0.3042, 0.6008], ["O", 0.7867, 0.3393, 0.0384], ["O", 0.1733, 0.8451, 0.5713], ["O", 0.516, 0.3095, 0.8414], ["P", 0.5342, 0.4457, 0.5359], ["O", 0.6572, 0.1392, 0.3345], ["P", 0.2686, 0.1071, 0.4031], ["O", 0.6181, 0.964, 0.2141], ["Mg", 0.5345, 0.6361, 0.9721], ["Mg", 0.1746, 0.2734, 0.0236], ["O", 0.5451, 0.5823, 0.5219], ["P", 0.8053, 0.6935, 0.5521], ["P", 0.7178, 0.4375, 0.0923], ["O", 0.0785, 0.9382, 0.1823], ["O", 0.8586, 0.9066, 0.7509], ["Mg", 0.3475, 0.2509, 0.5791], ["O", 0.187, 0.6345, 0.4677], ["Mg", 0.3904, 0.1347, 0.0998], ["Mg", 0.7837, 0.9873, 0.5075], ["O", 0.7441, 0.6535, 0.6675], ["Mg", 0.8906, 0.5658, 0.7371], ["O", 0.9863, 0.7959, 0.3415], ["Mg", 0.6279, 0.4341, 0.8017], ["O", 0.3705, 0.5713, 0.0139], ["O", 0.3225, 0.7426, 0.8476], ["O", 0.3458, 0.2596, 0.964], ["O", 0.8862, 0.7557, 0.1001], ["Mg", 0.0067, 0.9707, 0.3435], ["O", 0.1146, 0.6635, 0.0347], ["O", 0.5919, 0.0585, 0.7265], ["Mg", 0.0624, 0.7505, 0.4843], ["O", 0.4235, 0.7614, 0.6498], ["O", 0.4248, 0.8041, 0.3486], ["O", 0.9604, 0.6785, 0.8636], ["O", 0.4567, 0.2789, 0.1835], ["P", 0.1639, 0.5369, 0.3772], ["O", 0.0241, 0.4696, 0.6575], ["O", 0.1345, 0.0901, 0.3868], ["Mg", 0.632, 0.5624, 0.3451], ["O", 0.9522, 0.9964, 0.5083], ["O", 0.7601, 0.8129, 0.5062], ["Mg", 0.7828, 0.3095, 0.6364], ["O", 0.0749, 0.2782, 0.8845], ["O", 0.6898, 0.7208, 0.0086], ["O", 0.0243, 0.0378, 0.9943], ["Mg", 0.5028, 0.9674, 0.3571], ["O", 0.3617, 0.941, 0.7613], ["P", 0.0546, 0.5994, 0.9268], ["Mg", 0.7534, 0.0324, 0.7995], ["O", 0.4763, 0.0352, 0.9985]]}, "structure_after_r2scan": {"lattice_angstrom": [[11.131, 0.077, -0.01], [0.077, 11.729, 0.244], [-0.01, 0.244, 10.932]], "sites_fractional": [["O", 0.2454, 0.9384, 0.0194], ["Mg", 0.9934, 0.9085, 0.7102], ["O", 0.7822, 0.4072, 0.7765], ["O", 0.7424, 0.9456, 0.9475], ["Mg", 0.0445, 0.144, 0.8308], ["O", 0.8678, 0.1482, 0.8549], ["P", 0.4285, 0.7297, 0.2315], ["P", 0.6156, 0.1108, 0.5815], ["Mg", 0.0581, 0.0954, 0.548], ["O", 0.3652, 0.3837, 0.5613], ["O", 0.3742, 0.2055, 0.7484], ["Mg", 0.2971, 0.7815, 0.023], ["O", 0.2932, 0.4005, 0.8131], ["P", 0.7898, 0.6724, 0.1096], ["O", 0.1065, 0.0409, 0.7127], ["P", 0.0031, 0.3788, 0.5439], ["Mg", 0.3292, 0.7157, 0.5207], ["Mg", 0.2435, 0.9503, 0.6534], ["O", 0.3715, 0.0429, 0.3076], ["P", 0.4407, 0.8216, 0.7792], ["O", 0.7315, 0.6809, 0.2371], ["O", 0.2356, 0.3885, 0.1174], ["O", 0.8246, 0.541, 0.0999], ["O", 0.4932, 0.6162, 0.2515], ["O", 0.274, 0.4856, 0.336], ["P", 0.1467, 0.0053, 0.0797], ["O", 0.6233, 0.4698, 0.0277], ["O", 0.526, 0.578, 0.8211], ["Mg", 0.1195, 0.4357, 0.8094], ["O", 0.1966, 0.1165, 0.1318], ["O", 0.7056, 0.5978, 0.5024], ["Mg", 0.596, 0.9241, 0.046], ["O", 0.0925, 0.5819, 0.2555], ["O", 0.5779, 0.4215, 0.6379], ["O", 0.8325, 0.9883, 0.3467], ["O", 0.6182, 0.9979, 0.5135], ["O", 0.2924, 0.716, 0.2004], ["Mg", 0.8166, 0.8107, 0.3132], ["P", 0.3647, 0.2918, 0.8495], ["O", 0.4778, 0.79, 0.1102], ["O", 0.5405, 0.4221, 0.4151], ["Mg", 0.7384, 0.8156, 0.8374], ["Mg", 0.0584, 0.7454, 0.1896], ["O", 0.916, 0.6574, 0.5779], ["Mg", 0.2363, 0.5535, 0.133], ["Mg", 0.4328, 0.4013, 0.0618], ["P", 0.7417, 0.0503, 0.2553], ["O", 0.7443, 0.1599, 0.5878], ["O", 0.3201, 0.0572, 0.5319], ["O", 0.8708, 0.3835, 0.5138], ["O", 0.0723, 0.4354, 0.4291], ["Mg", 0.351, 0.5705, 0.8472], ["O", 0.9754, 0.5793, 0.879], ["O", 0.5316, 0.198, 0.5182], ["Mg", 0.5676, 0.631, 0.6599], ["Mg", 0.306, 0.3384, 0.2728], ["O", 0.179, 0.5982, 0.8124], ["O", 0.8133, 0.0915, 0.1471], ["O", 0.6957, 0.4179, 0.2392], ["O", 0.2854, 0.2215, 0.3977], ["Mg", 0.4546, 0.0677, 0.8425], ["Mg", 0.8736, 0.307, 0.8966], ["O", 0.5594, 0.8322, 0.8474], ["Mg", 0.5827, 0.2878, 0.3113], ["Mg", 0.8718, 0.0376, 0.9998], ["O", 0.0536, 0.2586, 0.5636], ["O", 0.8039, 0.3377, 0.0548], ["O", 0.2035, 0.8178, 0.5722], ["O", 0.4882, 0.3294, 0.8954], ["P", 0.4784, 0.4481, 0.5376], ["O", 0.6689, 0.1435, 0.312], ["P", 0.2805, 0.0906, 0.3984], ["O", 0.6528, 0.9481, 0.2307], ["Mg", 0.5371, 0.6362, 0.9906], ["Mg", 0.1577, 0.2691, 0.0399], ["O", 0.4499, 0.5779, 0.5397], ["P", 0.7823, 0.6881, 0.5614], ["P", 0.7344, 0.434, 0.1057], ["O", 0.0834, 0.9282, 0.1769], ["O", 0.8179, 0.9194, 0.7144], ["Mg", 0.3642, 0.222, 0.5696], ["O", 0.173, 0.6234, 0.4689], ["Mg", 0.3919, 0.1342, 0.1167], ["Mg", 0.8038, 0.9556, 0.5368], ["O", 0.7356, 0.6869, 0.6973], ["Mg", 0.8855, 0.5409, 0.7296], ["O", 0.9869, 0.7885, 0.3439], ["Mg", 0.6131, 0.4355, 0.8317], ["O", 0.3799, 0.5612, 0.0244], ["O", 0.3566, 0.7476, 0.8599], ["O", 0.3085, 0.2241, 0.9571], ["O", 0.8992, 0.7456, 0.1057], ["Mg", 0.0197, 0.9506, 0.3481], ["O", 0.1333, 0.6835, 0.013], ["O", 0.586, 0.0852, 0.7188], ["Mg", 0.0588, 0.7535, 0.5045], ["O", 0.4578, 0.7698, 0.6533], ["O", 0.4401, 0.8005, 0.3478], ["O", 0.0436, 0.7789, 0.8203], ["O", 0.4517, 0.2813, 0.1929], ["P", 0.1547, 0.536, 0.3729], ["O", 0.0271, 0.4488, 0.6571], ["O", 0.1484, 0.0584, 0.3873], ["Mg", 0.6354, 0.5552, 0.3387], ["O", 0.9807, 0.9485, 0.5292], ["O", 0.7606, 0.7994, 0.4868], ["Mg", 0.7389, 0.3348, 0.6186], ["O", 0.0543, 0.3011, 0.8965], ["O", 0.704, 0.7029, 0.0034], ["O", 0.049, 0.0459, 0.9854], ["Mg", 0.5191, 0.9524, 0.3645], ["O", 0.3807, 0.9402, 0.7628], ["P", 0.0804, 0.6653, 0.8808], ["Mg", 0.748, 0.0489, 0.7943], ["O", 0.4923, 0.0508, 0.0107]]}, "run_times": ["r²SCAN and HSE06 on the channel's crystal in our DFT code (4 atoms): 11 s on 16 vCPUs (Intel Xeon).", "melt, quench and vibrations of the glass with PET-MAD, 6 runs (115 atoms): 2,301 to 2,423 s each on 4 vCPUs (AMD EPYC).", "r²SCAN relaxation of the glass in our DFT code, 6 runs (115 atoms): 158 to 1,501 s each on 16 vCPUs (Intel Xeon).", "levels of the glass in our DFT code, once with HSE06 and twice with dielectric-dependent PBE0, 6 runs (115 atoms): 297 to 558 s each on 16 vCPUs (Intel Xeon).", "melt and quench of the insulator on the channel with PET-MAD, 10 runs (307 atoms): 1,488 to 4,299 s each on 16 vCPUs (AMD EPYC).", "r²SCAN relaxation of the stack in our DFT code, 10 runs (397 atoms): 454 to 1,631 s each on 16 vCPUs (Intel Xeon)."]}